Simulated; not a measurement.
{"compound": "Co(C6H10O)(C5H5)", "formula": "C11H15CoO", "g_per_mol": 222.2, "ligands_with_charges_guessed_from_their_bond_lengths": {"C6H10O": "C=CCOCC=C, bound by 4 C", "C5H5": "c1cc[cH-]c1, bound by 5 C"}, "crystal": "The start is a measured structure (at 200 K, Hapke et al., 2010, doi:10.1021/om100692k; COD 4066895). As it's used here, it's in P2_1/c and is made of molecules, with 4 C11H15CoO in a primitive cell.", "method": "Plane-wave PAW DFT in VASP 6.6.1, at 520 eV, without spin–orbit coupling. rev-vdW-DF2 relaxed the crystal, with its cell and in its starting symmetry unless a mode at Γ proved clearly unstable, and the free molecule. r²SCAN-D4, r²SCAN+rVV10 and, in all but the dearest crystals, PBE0-D4 are single points on those structures. The compound is taken to stay this crystal and to evaporate whole: melting, other crystal forms, the loss of a ligand and decomposition weren't calculated, so a value doesn't show that it can be sublimed. Each molecule is in a cube that keeps it over 9 Å from its images, with a dipole correction. The crystal's k-mesh is 2×2×2 for its energies, in a primitive cell of 7.4×11.3×11.6 Å, and repeats over at least 10.5 Å for its relaxation. PBE0's exact exchange is cut off at 7 Å in both phases. No larger or smaller molecule was tried in the vapour. Its vibrations weren't calculated, so it has no vapour pressure, and the crystal's stability is untested.", "known_errors": ["In a check against measurements, rev-vdW-DF2 met our marks for enthalpies and temperatures, but missed our mark for changes between like compounds. They're mostly halides, carbonyls, cyclopentadienyls and β-diketonates, with no amide or alkoxide. Some vibrations, single points and gases' shapes were redone after its first scores.", "On 69 measured crystals the enthalpy's mean error was 13% in rev-vdW-DF2, 13% in r²SCAN-D4, 19% in r²SCAN+rVV10 and 11% in PBE0-D4, with biases of +8%, +3%, +17% and +3%. Part of that is the measurements', as two of one compound differ by 13% on average, in the 39 that have several. In rev-vdW-DF2 the change between 92 like pairs was off by 14 kJ/mol (81% of its mean size), with the right sign in 40 of the 53 changes of 10 kJ/mol or more.", "On 29, the kelvins at which a measured pressure is reached were off by 8%, 12%, 8% and 12%, in that order of methods, and the pressures by a mean 1.0, 1.6, 1.0 and 1.7 powers of ten. For the 16 metal-organics, hypothetical packings included, log10 of the calculated pressure over the measured one averaged +1.2, +1.9, +0.1 and +2.4, and 9 M(acac)3's entropies of sublimation were 12 to 20% too high, which r²SCAN+rVV10's high enthalpies offset.", "Hypothetical packings were off by 24% in 25 enthalpies and 15% in 6 temperatures, in rev-vdW-DF2. The worst temperature, ZrBr4's, was off by -44%.", "A second DFT program, our DFT code, repeated 44 early crystals' static energies on the same structures. It differed by a mean 1.5% in r²SCAN+rVV10, but was always lower in rev-vdW-DF2: by 4 to 7% for compounds with carbon, and by up to 18% for halides.", "In small crystals, 680 eV (six tested) or finer grids (five) moved the static energies by 0.6% at most. Another 3 Å on the least vacuum and the mesh's least repeat (eleven) moved them by up to 0.3%, or 2% in SbI3. A larger cell for the vibrations moved six crystals' entropies by up to 1.6%, and their lowest optical modes by up to 7%, but in 39 whose first cell had forces of over 0.04 eV/Å it moved the entropy by up to 6%, and in 17 of those a low mode by 10 to 58%. ", "For a random 30 early molecules of over 35 atoms, a longer search of the gas's shapes, from another seed, gained at most 0.6 kJ/mol (0.3% of the static energy). "], "spin": {"net_unpaired_electrons": "0", "about": "No other spin of the crystal's own molecule was calculated."}, "sublimation": [{"change": "Co(C6H10O)(C5H5), crystal → Co(C6H10O)(C5H5), gas", "static_energy_kJ_per_mol": {"rev-vdW-DF2": 100.8, "r²SCAN-D4": 93.2, "r²SCAN+rVV10": 107.1, "PBE0-D4": 89.4, "range": "17.7 kJ/mol, 18% of their mean size"}, "enthalpy_at_298_K_kJ_per_mol_guessed_as_2RT_less": {"rev-vdW-DF2": 95.9, "r²SCAN-D4": 88.3, "r²SCAN+rVV10": 102.1, "PBE0-D4": 84.5, "range": "17.6 kJ/mol, 19% of their mean size"}}], "parts_of_the_first_static_energy_kJ_per_mol": {"parting_the_rigid_molecules_in_rev-vdW-DF2": 101.7, "their_relaxing_in_the_gas_in_rev-vdW-DF2": -0.8, "the_D4_term_of_r²SCAN-D4": 54.7, "the_D4_term_of_PBE0-D4": 90.1}, "in_rev-vdW-DF2": {"mean_bonds_Å": {"measured": {"Co–C": 2.057}, "relaxed_crystal": {"Co–C": 2.054}, "gas": {"Co–C": 2.052}}, "crystal": {"density_g_per_cm3": 1.594, "short_contacts_between_molecules_Å": {"C···H": 2.58, "O···H": 2.46, "H···H": 2.21, "Co···C": 4.06}, "space_group": "P2_1/c", "hall_symbol": "-P 2ybc", "cell_Å_and_degrees": [11.254, 7.359, 13.784, 90.0, 125.807, 90.0], "fractional_sites": "Co 0.2268 0.4624 0.2309; O 0.2643 0.7055 0.4515; C 0.2490 0.5148 0.4629; C 0.3786 0.7392 0.4371; C 0.0539 0.4682 0.2384; C 0.2088 0.7331 0.2069; C 0.1802 0.4074 0.3491; C 0.3432 0.6887 0.3171; C 0.1560 0.3541 0.0657; C 0.2997 0.4294 0.1249; C 0.1643 0.2158 0.1421; C 0.3971 0.3337 0.2357; C 0.3134 0.2018 0.2461; H 0.1797 0.5059 0.4954; H 0.3573 0.4567 0.5338; H 0.4800 0.6690 0.5094; H 0.3992 0.8877 0.4520; H 0.9693 0.3728 0.1740; H 0.0134 0.6052 0.2339; H 0.1213 0.7959 0.2079; H 0.2072 0.7681 0.1289; H 0.1943 0.2605 0.3670; H 0.4422 0.6857 0.3192; H 0.0585 0.3959 0.9795; H 0.3285 0.5437 0.0920; H 0.0731 0.1348 0.1258; H 0.5135 0.3608 0.3009; H 0.3533 0.1082 0.3202"}, "gas": {"Co(C6H10O)(C5H5)": {"search": "The learned potential OrbMol-v2 relaxed 16 shaken starts, with any groups turned, and no other isomer tried. DFT relaxed the shape that it has in the crystal's start, and the potential's lowest. They ended within 0.3 kJ/mol. One ring was then turned halfway to its next atom and it was relaxed again, which gained under 0.3 kJ/mol, if anything.", "ligand_atoms_at_bonding_distance": "Co has 9 C", "dipole_D": 2.04, "structure_Å": "Co -0.304 -0.230 0.194; O 2.698 0.848 -0.702; C 1.964 0.320 -1.805; C 1.950 1.848 -0.014; C 0.988 -1.625 -0.448; C 0.972 0.194 1.685; C 0.843 -0.611 -1.427; C 0.825 1.319 0.836; C -1.907 -1.241 1.044; C -1.960 0.149 1.364; C -1.947 -1.338 -0.380; C -2.075 0.901 0.145; C -2.067 -0.017 -0.931; H 2.709 -0.226 -2.413; H 1.574 1.156 -2.423; H 1.561 2.588 -0.744; H 2.686 2.367 0.628; H 0.480 -2.586 -0.570; H 1.918 -1.678 0.121; H 1.906 -0.370 1.655; H 0.455 0.158 2.647; H 0.171 -0.807 -2.274; H 0.145 2.119 1.157; H -1.832 -2.066 1.747; H -1.909 0.576 2.364; H -1.883 -2.258 -0.959; H -2.131 1.984 0.065; H -2.115 0.233 -1.988"}}}, "run_times": ["r²SCAN single point on a molecule, to choose its spin, in VASP (28 atoms): 76 s on 16 vCPUs (AMD EPYC).", "rev-vdW-DF2 relaxation of a crystal and its cell in VASP (112 atoms): 652 s on 16 vCPUs (AMD EPYC).", "single points on a crystal, up to r²SCAN+rVV10, in VASP (112 atoms): 231 s on 16 vCPUs (AMD EPYC).", "single points on a crystal, up to PBE0, in VASP (112 atoms): 4,418 s on 16 vCPUs (AMD EPYC).", "rev-vdW-DF2 single point on a molecule in its crystal's shape, in VASP (28 atoms): 99 s on 16 vCPUs (AMD EPYC).", "a search of a molecule's shapes, with the learned potential OrbMol-v2 (28 atoms): 75 s on 8 vCPUs (AMD EPYC).", "rev-vdW-DF2 relaxation of a molecule in VASP, 3 runs (28 atoms): 493 to 631 s each on 16 vCPUs (AMD EPYC, Intel Xeon).", "single points on a molecule, up to r²SCAN+rVV10, in VASP (28 atoms): 253 s on 16 vCPUs (AMD EPYC).", "single points on a molecule, up to PBE0, in VASP (28 atoms): 162 s on 16 vCPUs (Intel Xeon)."]}